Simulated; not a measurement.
{"formula": "La2In", "space_group": "P-6m2", "property": "magnetic moments under pressure", "method": {"name": "r²SCAN, from cells of slightly less and more volume with the shape and atoms relaxed, at 0 K", "program": "dft", "known_error": "In our tests of r²SCAN on three strongly magnetic metals, the net moment's fall with pressure was within 12% of the measured one in two of them, but three times too small in YFe₂, and in 29 crystals whose d ln m/d ln V was 1 or more, another meta-GGA found no magnetic order in half, and typically differed by a factor of two in the rest."}, "caution": "The crystal's structure or ground state is in some doubt; see the notes after the results.", "values": {"log_moment_slope_with_log_volume": 1.0, "hydrostatic_bulk_modulus_GPa": 41.2}, "structure": {"cell": {"a": 5.706, "c": 7.082}, "sites": [["La", "1a", 0, 0, 0], ["La", "1d", "1/3", "2/3", 0.5], ["La", "2i", "2/3", "1/3", 0.2278], ["In", "1b", 0, 0, 0.5], ["In", "1c", "1/3", "2/3", 0]], "relaxed_in": "r²SCAN", "starting_structure": "a calculated one from the Materials Project"}, "ground_state": {"method": "r²SCAN", "program": "dft", "energy_above_hull_meV_per_atom": 7, "magnetic_order": "antiferromagnetic"}, "notes_on_the_results": {"notes": ["With 2% less and more volume (steps of 0.02 in ln V), and the shape and atoms relaxed, in the same magnetic order, the pressure changes by +0.85 and −0.80 GPa, which is a bulk modulus of 41.2 GPa. Each 1% of volume changes a by 0.32% and c by 0.36%.", "The integral of the spin density's size, which is 0.36 μB per atom, changes by −2.07% when squeezed and by +1.92% when stretched, so d ln m/d ln V is 1.00.", "The remaining notes are on the crystal's structure and ground state.", "The crystal's relaxation began in space group P6_3/mmc with 6 atoms in the primitive cell, and didn't keep that symmetry.", "DFT often gives a metal weak moments that the real one lacks, so this one's may not be real."]}, "run_times": {"this_property": ["r²SCAN relaxation in a fixed cell, 7 runs (12 atoms, 324 k-points, spin-polarised, 3 steps): 31 to 57 s each on 16 vCPUs (AMD EPYC), summing to 5.4 min."]}}